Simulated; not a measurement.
{"formula": "La4MnSi3O13", "space_group": "P6_3", "property": "band gap", "method": {"name": "HSE06, without phonons or spin–orbit coupling", "program": "dft"}, "notes": ["The least direct gap is taken within one spin.", "Excitations within a partly filled d shell can absorb light far below this gap.", "The remaining notes are on the crystal's structure and ground state.", "r²SCAN+U can choose the wrong magnetic order, or give one to a crystal that really has none."], "caution": "The crystal's structure or ground state is in some doubt; see the notes after the results.", "structure": {"cell": {"a": 9.596, "c": 7.036}, "sites": [["La", "2b", "1/3", "2/3", 0], ["La", "6c", 0.0159, 0.2444, 0.2539], ["Mn", "2b", "1/3", "2/3", 0.4968], ["Si", "6c", 0.0291, 0.4046, 0.7565], ["O", "2a", 0, 0, 0.3213], ["O", "6c", 0.0541, 0.2971, 0.594], ["O", "6c", 0.1099, 0.3769, 0.9472], ["O", "6c", 0.1318, 0.597, 0.7152], ["O", "6c", 0.163, 0.6661, 0.2797]], "relaxed_in": "r²SCAN+U (U = 1.7 eV on Mn)", "starting_structure": "a guess, made by putting other elements into another crystal's structure, and relaxing or resizing it with learned potentials"}, "values": {"band_gap_eV": 5.55, "gap_type": "indirect", "valence_top_at": "M", "conduction_bottom_at": "Γ", "least_direct_gap_eV": 5.6, "least_direct_gap_at": "Γ", "sizes_of_the_largest_moments_within_atomic_spheres_μB": {"Mn": 4.35}}, "ground_state": {"method": "r²SCAN+U", "program": "dft", "energy_above_hull_meV_per_atom": 0, "band_gap_eV": 4.43, "magnetic_order": "ferromagnetic", "kind_of_order_is_decided_in_this_method": false}, "notes_on_the_results": {"notes": ["Both edges belong to the majority spin.", "The remaining notes are on the crystal's structure and ground state.", "The magnetic order is undecided, since the lowest states are too close to rank with confidence.", "The gap depends on the order: in r²SCAN+U and on the same k-points, another state, with opposed spins and no net moment, has a gap that is 0.08 eV wider."], "on_the_method": {"known_error": "We have no test on such salts of divalent manganese, and in our tests on ten ionic halides without moments, to which it gave 4 to 6 eV, HSE06 was 1.1 to 2.6 eV narrower than the measured band gap."}}, "run_times": {"this_property": ["HSE06 single point with band energies (42 atoms, 12 k-points, bands at 4 k-points, spin-polarised): 2.0 min on 16 vCPUs (AMD EPYC)."]}}